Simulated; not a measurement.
{"film": "Al3Ti", "face": "Al₃Ti(110)", "precursor": "Ti(N(CH3)2)2Cl2", "co_reactants": ["AlCl3", "H2"], "about": "A calculated cycle of thermal atomic layer deposition (ALD), in growth on one face of the film itself, so it says nothing of nucleation on another material. Its values are calculated, and use a measurement only where they say so. The precursor and the process may never have been tried, and volatility wasn't calculated. * marks an adsorbed species, (g) a gas and (s) a solid. Formulas show which atoms are joined, and no multiple bonds.", "caveat": "In rev-vdW-DF2's tests of this slab with Cl, CO and an adatom, a finer k-mesh than the energies' moved an energy of adsorption by up to 0.03 eV (1.9%), a wider cell (where the site was the same) by 0.007 eV (0.5%), and more held layers by 0.07 eV (4.5%), where the percentages are of those energies' mean size.", "series": ["Thermal ALD on Al₃Ti(110) with AlCl3 and then H2, in which the metal's precursor changes", "Thermal ALD on Al₃Ti(110) from Ti(N(CH3)2)2Cl2, in which the co-reactant changes", "Thermal ALD from Ti(N(CH3)2)2Cl2 and AlCl3 and then H2, in which the film or its face changes"], "conditions": "Ti(N(CH3)2)2Cl2 at 10 Pa for 2 s, then AlCl3 at 100 Pa for 10 s, then H2 at 100 Pa for 10 s, each followed by 5 s in vacuum. Single AlCl3 units are in equilibrium with larger molecules, which are taken to land as such units with no barrier.", "method": {"slab": "The slab was cut from the crystal at rev-vdW-DF2's lattice (a = 3.833, c = 8.610 Å), and is 8.1 Å thick, with its lowest 57% of atoms held and Al outermost. In rev-vdW-DF2 it had the lowest surface energy of 23 endings of 9 low-index faces that aren't polar, each in its smallest cell, at chemical potentials midway between those of the film's equilibria with its two neighbouring solids.", "dft": "Plane-wave PAW DFT in our DFT code. Each adsorbed fragment and each step was calculated alone on a slab about 11 to 14 Å wide. Learned potentials proposed poses and paths, and rev-vdW-DF2 gave the structures and the adsorbates' harmonic vibrations. r²SCAN+rVV10, optB88-vdW and RPBE are single points on those. optB88-vdW is close kin to rev-vdW-DF2, so their agreement shows little. RPBE has no dispersion, and can leave a molecule unbound on those structures, which acts as a false barrier to its landing, so its kinetics means little for bulky precursors.", "network": "The steps were listed by rule: the loss of each ligand, the scissions of small fragments, chosen transfers of H and of ligands, and the ways to volatile products. A step outside that list may be faster. A metal complex or silane that any of our cycles doses is taken only in the pose in which it lands, even where a step makes it on the face. Some have a form that is lower by 0.2 to about 2 eV, so such a step can be far too slow. A larger ligand breaks down only by the one or two routes that a rough search with the learned potential PET-MAD found easiest, and takes H in one order. That choice matters: for one Ru precursor, adding other cycles' carbon fragments cut the growth 7 to 600 times, and the precursor's own deposition thousands of times. The co-reactant by itself runs on all this cycle's steps, which depend on the precursor's ligands, so its own deposit, and whether growth counts as self-limited, can differ greatly between cycles on one face.", "rates": "Harmonic transition-state theory, on the adsorbates' own modes less a saddle's lowest, with those under 50 cm⁻¹ raised to that, and ideal gases with their full entropy. There's no tunnelling, and equivalent paths count once. Diffusion and a molecule's landing in its adsorbed state are assumed to have no barrier. An atom joins or leaves a solid, with no barrier, as a bare adatom. On a flat face a lone one usually lies well above the solid, so the last ligand may leave more easily at a real step or island. A metal atom can also do so with one of the face's O, as at a kink, and in a further run with one halogen. Either can give etching, which may or may not be real. Where DFT's layers of a compound film's own elements, or of Al or Zn, gather into islands, atoms also pass straight between those and the solids, which can speed etching as well as growth, though a step's values are a lone adatom's. Other atoms first have to leave theirs.", "simulation": "Our own mean-field rate equations, with 15 sites a nm² and nothing fitted to measurements, ran from the clean face for up to 100 cycles. Residues can go on building up for thousands, so even a growth that isn't marked as still changing may later fall, or stop. By-products never return, one with a metal, Si or B but no C or H leaves no faster than its vapour pressure in that functional allows (where it isn't also a reactant, and the calculated solids and 100 Pa of O2 can make it up; RPBE's is often many powers of ten above the others', and can give false etching), and the face keeps its structure. In a cycle, residues stay on top and block the face, and a solid that their chemical potentials favour is only noted. The precursor was also run by itself, on the steps that all its cycles on this face share, and once more with its metal's carbides, nitrides, oxides and phosphides free to grow and one atomic layer of the film within reach. Any carbon of its own can also become graphite, with no barrier, in a third such run, and in no other. In those three its own O, and its N except on a nitride, are crowded as its other fragments are. No other solid has a surface of its own, so the model can miss the growth of an oxide that ends a real window. The cycles ended sooner only where they repeated exactly, or were very slow to integrate. Any others are marked as still changing if their deposit varied by over 5% plus 0.005 atoms a nm² in the last 30, unless they swing. A swing's mean can depend on the time steps. The metal and each calculated compound of the film's two elements can grow, with no barrier to nucleation or to mixing, though a bare metal atom reaches a compound only through its pure solid, and one atomic layer of the earlier film can react in each cycle, or in the whole of a reactant's run by itself. Many windows rest on that depth. Bare foreign adatoms that are under 1e-20 a site name no solid, unless the face also holds islands of them, or bare carbon chains.", "crowding": "A fragment's binding weakens as in DFT's layers of it, or of one with the same two or more atoms other than H, and steeply beyond the densest, which a small cell can make too sharp for a large ligand. Any other, and NH3, is raised by the layer's spreading pressure times its van der Waals footprint, and if it's volatile by at most its binding. Any attraction in DFT's layers is left out, unless single atoms gather into islands. A gas with a calculated vapour pressure counts as volatile above 1e-4 Pa, a sharp switch that can itself start or stop the growth. Only this cycle's own layers lend their curves, so another cycle on this face may crowd the same fragment differently. A molecule that may lie on top of the layer takes almost no room, so one that evaporates slowly can pile up past a layer. A metal complex's saddle is raised as its reactants are, and any other by the mean of its two sides. There are no hydrogen bonds between unlike species, so NH3 and H2O are hindered too much. In 5678 of our rev-vdW-DF2 calculations of a fragment or a saddle in a layer of another, made after this rule was chosen, the mean rise was 0.52 eV, and 0.80 eV by this rule, whose mean error was 0.50 eV (77% of the rises' mean size). 40% of those layers were of O, CO, Cl or F, and 75% on pure metals. A full layer can jam, since a step's products need their whole size in it, which can give a false lack of growth. Growth can be very sensitive to those sizes: making one residue 7% smaller cut one cycle's a hundredfold, and giving fragments that differ only in H their own sizes, in place of one, moved some onsets by over 200 K, in several functionals alike. The model also assumes that H crowds only H, that bare metal atoms crowd only each other, that a co-reactant's own O, N, halogen, Si, B, Al or Zn species crowd only each other (but for O beside a halide or oxide precursor), and that all the rest crowd each other. In DFT's layers those groups do crowd each other. The assumption stands in for a real layer's defects and for reactions on top of it, so the groups' amounts can add up to more than a real face holds. One further run has a single group. Where a layer was calculated in two cells, and its lone fragment binds more strongly in the wider one than in the narrower, that gain is left out, as is any smaller repulsion."}, "checks_against_measurements": ["This model missed our pass mark against published processes (70% of each outcome right, and temperatures within 50 K, better than guessing their median and 75% in order). So did an earlier version, whose cases guided its changes. It ran at its own doses, on flat faces, and is fitted to no case, but wasn't built blind to any. Growth counted, self-limited or not, at any temperature that the paper tried, unless one foreign solid stayed favoured. The figures are rev-vdW-DF2's. Its new cases are too few for a pass. Of 6 processes that grew the metal, it grew it in 3, but all of those are just old cases with one more dose. In 6 that grew an oxide or a nitride, it grew no metal, but nothing else either. For 7 precursors, its temperatures of decomposition were a mean 219 K from the published ones (42% of the absolute temperature; +162 K with its sign), or 120 K (23%; +40 K) if their carbon can become graphite, against 85 K for guessing their median. Many of the published ones are only upper bounds, and one is disputed. On the old cases, which are no test of the changes, it grew the metal in 19 of the 24 that did (RPBE in 4, and rev-vdW-DF2 in 2 if every adsorbate crowds every other), and wrongly in 3 of the 11 that didn't. It was off by 78 K (16%; +58 K) in 18 lowest reported temperatures of growth, against 47 K for guessing, and by 267 K (50%; +255 K) in 8 of decomposition, or 126 K (24%; +37 K) with graphite, against 86 K. Temperatures outside 50 to 650 °C count as those ends, and without graphite 9 of the 15 precursors didn't decompose below 650 °C. Most of the processes that grew the metal burn the ligands of Ru, Rh or Ir, and none confirms the model's growth from a chloride, or of a silicide or an aluminide.", "Against the tabulated enthalpies of 26 whole reactions of 12 precursors (halides, carbonyls and RuO₄), for each molecule of precursor, the mean absolute error was 1.57 eV (47% of the mean size) in rev-vdW-DF2, 1.59 (47%) in r²SCAN+rVV10, 1.94 (57%) in optB88-vdW and 1.76 (52%) in RPBE. Every one was too far uphill in every method, so the methods' spread doesn't show this error. VASP repeated three of them in all but RPBE, and was a further 0.05 to 0.36 eV uphill (2% to 13% of the error). In rev-vdW-DF2, 93 differences between them of over 0.3 eV (5.1 on average) were 15% off, and 95% had the right sign. So rev-vdW-DF2 missed our pass mark (0.5 eV and 15%). For 3 that burn two precursors' ligands, the mean absolute error was 5.53 eV (8.9% of the mean size) in rev-vdW-DF2, 4.46 (7.1%) in r²SCAN+rVV10, 5.67 (9.1%) in optB88-vdW and 4.88 (7.8%) in RPBE. So rev-vdW-DF2 missed our pass mark (the same).", "Against 15 barriers of small molecules on Ru, Rh, Ir and NiAl, derived from measurements (three are those of functionals that match molecular beams, one of them RPBE), the mean absolute error was 0.41 eV (46% of the mean size) in rev-vdW-DF2, 0.50 (55%) in r²SCAN+rVV10, 0.35 (39%) in optB88-vdW and 0.16 (18%) in RPBE. On average rev-vdW-DF2 put the 7 from the gas 0.56 eV (77%) too low, the 5 splittings on the surface 0.29 eV (31%) too low and the 3 recombinations 0.28 eV (22%) too high. In rev-vdW-DF2, 29 differences between them of over 0.2 eV (0.87 on average) were 58% off, and 86% had the right sign. So rev-vdW-DF2 missed our pass mark (0.2 eV and 25%, with differences under 50% off and 85% right in sign). RPBE met it. Trends between faces are barely tested. No measured case had a halogen, a precursor or a large ligand, or was on Mo or a silicide.", "Against 9 binding energies of H, O and small molecules on Ru, Rh and Ir, derived from measurements, the mean absolute error was 0.33 eV (29% of the mean size) in rev-vdW-DF2, 0.49 (43%) in r²SCAN+rVV10, 0.33 (29%) in optB88-vdW and 0.29 (25%) in RPBE. In rev-vdW-DF2, all of them were too strong. RPBE's error is mostly that of NH₃ and two alkanes, which it binds too weakly or not at all. In rev-vdW-DF2, 7 differences between them of over 0.2 eV (0.61 on average) were 25% off, and 100% had the right sign. So rev-vdW-DF2 missed our pass mark (0.2 eV and 25%, with differences under 50% off and 85% right in sign). Trends between faces are barely tested. No measured case had a halogen, a precursor or a large ligand, or was on Mo or a compound."], "this_network": {"fragments": 72, "steps": {"with a saddle": 120, "dropped, since a fragment of theirs falls apart by itself": 1}, "layers": 16}, "how_steps_are_given": "Each functional's list is the reaction energy and the barrier (electronic, in eV), and log10 of the rate constant per second at 200, 300 and 400 °C. All are for the bare face, and count from reactants that lie apart, so crowding changes them. A rate is the constant times each reactant's coverage, and a landing's is for one site at its dose's pressure. The bonds and the prefactor are rev-vdW-DF2's, and the prefactor goes with the electronic barrier at 300 °C. The lists of fastest steps rank only scissions, chosen transfers and desorption, and not additions or most other reverse steps, which may be faster.", "cycle": {"simulation": "rev-vdW-DF2's at 400 °C", "outcome": "etching; a dose converts or removes nearly all of the main solid within reach, so the amounts may depend on that assumed depth; the precursor by itself deposits more if its residues can form TiC", "route": "A closed route for one unit of film, which doesn't run at any useful rate. It's pieced together from the commonest steps in any of that simulation's cycles, with a preference for taking up a co-reactant and for ordinary by-products.", "net": {"reaction": "Ti(N(CH3)2)2Cl2(g) + 11/6 [AlCl3]2(g) + 9/2 H2(g) → Al3Ti(s) + 2/3 AlCl3(g) + 2 CH3NCH2(g) + 11 HCl(g)", "electronic energy, and free energy at 200, 300 and 400 °C with each gas at 1 bar, in eV": {"rev-vdW-DF2": [15.88, 11.15, 10.24, 9.35], "r²SCAN+rVV10": [16.91, 12.17, 11.26, 10.37], "optB88-vdW": [16.97, 12.23, 11.33, 10.44], "RPBE": [14.38, 9.64, 8.74, 7.85]}, "agreement": "The functionals agree on the sign at 300 °C, where they differ by up to 2.59 eV, or 25% of its mean size.", "by_other_methods": {"about": "Enthalpy at 298 K, partly from measurement. The gases and the solid's free atoms are in each method, in Gaussians, with rev-vdW-DF2's vibrations. The atoms condense by their elements' measured enthalpies of sublimation (CRC Handbook, 2000), and a compound forms from its elements in rev-vdW-DF2. It has no spin–orbit coupling, whose lowering of a heavy atom would put deposition further downhill. No rate or simulation uses it. Against the tabulated enthalpies of 12 reductions of gaseous halides and oxides by H₂, the mean absolute error was 0.46 eV (20% of the mean size) in ωB97M-V, 0.55 (23%) in ωB97M(2) and 0.35 (15%) in CCSD(T). So ωB97M-V missed our pass mark (0.5 eV and 15%). On the 26 reactions by which the slabs' methods were checked, the mean absolute error was 0.72 eV (21% of the mean size) in ωB97M-V, 0.85 (25%) in ωB97M(2) and 0.32 (9.4%) in CCSD(T). On the 3 that burn ligands, the mean absolute error was 1.68 eV (2.7% of the mean size) in ωB97M-V, 1.68 (2.7%) in ωB97M(2) and 0.32 (2.1%) in CCSD(T) (on the 1 that gave a value). No scored case had Rh or Ir.", "enthalpy_at_25_°C_eV": {"CCSD(T)": 15.84, "ωB97M-V": 15.34, "ωB97M(2)": 15.64}}}, "doses": [{"dose": "Ti(N(CH3)2)2Cl2", "sum": "8/3 Al3Ti(s) + Ti(N(CH3)2)2Cl2(g) → 11/3 TiAl2(s) + 2/3 AlCl3(g) + 2 CH3NCH2(g) + H2(g)", "steps": [{"step": "Ti(N(CH3)2)2Cl2(g) → Ti(N(CH3)2)2Cl2*", "rev-vdW-DF2": [-2.17, 0.0, 3.7, 3.7, 3.7], "r²SCAN+rVV10": [-2.3, 0.0, 3.7, 3.7, 3.7], "optB88-vdW": [-2.23, 0.0, 3.7, 3.7, 3.7], "RPBE": [-0.17, 0.0, -4.1, -4.2, -4.2]}, {"step": "Ti(N(CH3)2)2Cl2* → Ti(N(CH3)2)Cl2* + N(CH3)2*", "rev-vdW-DF2": [-0.13, 0.66, 6.9, 8.1, 8.9], "r²SCAN+rVV10": [-0.13, 0.7, 6.4, 7.7, 8.6], "optB88-vdW": [-0.13, 0.66, 6.9, 8.1, 8.9], "RPBE": [-0.45, 0.53, 8.3, 9.2, 9.9], "bonds_at_the_saddle": "Ti–N 3.33 Å", "log10_prefactor": 13.9}, {"step": "Ti(N(CH3)2)Cl2* → TiCl2* + N(CH3)2*", "rev-vdW-DF2": [0.17, 0.92, 3.2, 4.9, 6.1], "r²SCAN+rVV10": [0.06, 0.85, 4.0, 5.5, 6.6], "optB88-vdW": [0.19, 0.91, 3.3, 5.0, 6.2], "RPBE": [0.08, 0.85, 4.0, 5.5, 6.6], "bonds_at_the_saddle": "Ti–N 3.23 Å", "log10_prefactor": 13.0}, {"step": "N(CH3)2* → CH3NCH2* + H*", "times": "2", "rev-vdW-DF2": [0.84, 1.24, 1.4, 3.4, 4.8], "r²SCAN+rVV10": [0.94, 1.33, 0.4, 2.6, 4.1], "optB88-vdW": [0.82, 1.31, 0.6, 2.8, 4.3], "RPBE": [1.16, 1.48, -1.1, 1.3, 3.1], "bonds_at_the_saddle": "C–H 1.60 Å", "log10_prefactor": 14.3}, {"step": "CH3NCH2* → CH3NCH2(g)", "times": "2", "rev-vdW-DF2": [1.36, 1.36, 4.2, 6.6, 8.2], "r²SCAN+rVV10": [1.42, 1.42, 3.6, 6.1, 7.8], "optB88-vdW": [1.43, 1.43, 3.5, 6.0, 7.8], "RPBE": [0.39, 0.39, 13.0, 13.1, 13.1], "log10_prefactor": 18.6}, {"step": "TiCl2* → TiCl* + Cl*", "rev-vdW-DF2": [0.64, 0.84, 4.1, 5.6, 6.7], "r²SCAN+rVV10": [0.57, 0.79, 4.5, 6.0, 7.0], "optB88-vdW": [0.64, 0.84, 4.1, 5.6, 6.7], "RPBE": [0.4, 0.66, 5.9, 7.2, 8.0], "bonds_at_the_saddle": "Ti–Cl 3.15 Å", "log10_prefactor": 13.0}, {"step": "TiCl* → Ti* + Cl*", "rev-vdW-DF2": [0.92, 0.99, 1.9, 3.7, 5.0], "r²SCAN+rVV10": [1.03, 1.12, 0.5, 2.6, 4.0], "optB88-vdW": [0.92, 0.97, 2.1, 3.9, 5.2], "RPBE": [1.07, 1.11, 0.6, 2.7, 4.1], "bonds_at_the_saddle": "Ti–Cl 3.93 Å", "log10_prefactor": 12.4}, {"step": "2 H* → H2*", "note": "Its top is the highest of several saddles.", "rev-vdW-DF2": [0.25, 0.7, 6.2, 7.6, 8.6], "r²SCAN+rVV10": [0.32, 0.78, 5.4, 7.0, 8.1], "optB88-vdW": [0.21, 0.68, 6.4, 7.8, 8.8], "RPBE": [-0.02, 0.54, 7.9, 9.1, 9.9], "bonds_at_the_saddle": "H–H 0.78 Å", "log10_prefactor": 13.8}, {"step": "H2* → H2(g)", "rev-vdW-DF2": [0.05, 0.05, 11.3, 11.2, 11.1], "r²SCAN+rVV10": [0.05, 0.05, 11.3, 11.2, 11.2], "optB88-vdW": [0.06, 0.06, 11.1, 11.1, 11.0], "RPBE": [-0.01, 0.0, 11.9, 11.8, 11.6], "log10_prefactor": 11.7}, {"step": "Ti* → Ti(s)", "reaction_energy_eV": {"rev-vdW-DF2": -0.8, "r²SCAN+rVV10": -0.58, "optB88-vdW": -0.79, "RPBE": -0.67}}, {"step": "Al3Ti(s) → TiAl2(s) + Al*", "times": "8/3", "reaction_energy_eV": {"rev-vdW-DF2": 0.32, "r²SCAN+rVV10": 0.39, "optB88-vdW": 0.29, "RPBE": 0.32}}, {"step": "1/2 Ti(s) + Al* → 1/2 TiAl2(s)", "times": "2", "reaction_energy_eV": {"rev-vdW-DF2": -0.69, "r²SCAN+rVV10": -0.79, "optB88-vdW": -0.66, "RPBE": -0.66}}, {"step": "Al* + Cl* → AlCl*", "times": "2/3", "rev-vdW-DF2": [-0.28, 0.4, 8.4, 9.2, 9.7], "r²SCAN+rVV10": [-0.35, 0.49, 7.5, 8.4, 9.0], "optB88-vdW": [-0.28, 0.39, 8.5, 9.2, 9.7], "RPBE": [-0.33, 0.39, 8.5, 9.2, 9.7], "bonds_at_the_saddle": "Al–Cl 2.77 Å", "log10_prefactor": 12.7}, {"step": "AlCl* + Cl* → AlCl2*", "times": "2/3", "rev-vdW-DF2": [-0.34, 0.02, 12.2, 12.2, 12.2], "r²SCAN+rVV10": [-0.35, 0.05, 11.9, 12.0, 12.0], "optB88-vdW": [-0.34, 0.02, 12.2, 12.2, 12.3], "RPBE": [-0.27, 0.07, 11.7, 11.8, 11.9], "bonds_at_the_saddle": "Al–Cl 3.19 Å", "log10_prefactor": 12.4}, {"step": "AlCl2* + Cl* → AlCl3*", "times": "2/3", "rev-vdW-DF2": [-0.2, 0.04, 11.8, 11.9, 11.9], "r²SCAN+rVV10": [-0.23, 0.05, 11.6, 11.7, 11.8], "optB88-vdW": [-0.22, 0.03, 11.8, 11.9, 11.9], "RPBE": [-0.14, 0.11, 11.0, 11.2, 11.4], "bonds_at_the_saddle": "Al–Cl 3.10 Å", "log10_prefactor": 12.2}, {"step": "AlCl3* → AlCl3(g)", "times": "2/3", "rev-vdW-DF2": [2.06, 2.06, -4.8, -1.2, 1.4], "r²SCAN+rVV10": [2.14, 2.14, -5.7, -1.9, 0.8], "optB88-vdW": [2.05, 2.05, -4.6, -1.0, 1.5], "RPBE": [1.22, 1.22, 4.2, 6.3, 7.7], "log10_prefactor": 17.0}]}, {"dose": "AlCl3", "sum": "11/3 TiAl2(s) + 11/6 [AlCl3]2(g) → 11/3 Al3Ti(s) + 11 Cl*", "steps": [{"step": "[AlCl3]2(g) → 2 AlCl3*", "times": "11/6", "rev-vdW-DF2": [-2.87, 0.0, 4.6, 3.9, 2.5], "r²SCAN+rVV10": [-2.85, 0.0, 4.7, 4.5, 3.7], "optB88-vdW": [-2.8, 0.0, 4.7, 4.1, 2.8], "RPBE": [-1.52, 0.0, 2.6, 1.1, 0.0]}, {"step": "AlCl3* → AlCl2* + Cl*", "times": "11/3", "rev-vdW-DF2": [0.2, 0.24, 10.2, 10.7, 11.0], "r²SCAN+rVV10": [0.23, 0.29, 9.7, 10.3, 10.6], "optB88-vdW": [0.22, 0.26, 10.1, 10.6, 10.9], "RPBE": [0.14, 0.25, 10.2, 10.6, 11.0], "bonds_at_the_saddle": "Al–Cl 3.10 Å", "log10_prefactor": 12.8}, {"step": "AlCl2* → AlCl* + Cl*", "times": "11/3", "rev-vdW-DF2": [0.34, 0.36, 8.8, 9.5, 10.0], "r²SCAN+rVV10": [0.35, 0.4, 8.5, 9.2, 9.7], "optB88-vdW": [0.34, 0.36, 8.9, 9.5, 10.0], "RPBE": [0.27, 0.33, 9.1, 9.8, 10.2], "bonds_at_the_saddle": "Al–Cl 3.19 Å", "log10_prefactor": 12.7}, {"step": "AlCl* → Al* + Cl*", "times": "11/3", "rev-vdW-DF2": [0.28, 0.68, 5.3, 6.5, 7.4], "r²SCAN+rVV10": [0.35, 0.83, 3.6, 5.2, 6.3], "optB88-vdW": [0.28, 0.67, 5.4, 6.6, 7.5], "RPBE": [0.33, 0.73, 4.8, 6.1, 7.1], "bonds_at_the_saddle": "Al–Cl 2.77 Å", "log10_prefactor": 12.5}, {"step": "TiAl2(s) + Al* → Al3Ti(s)", "times": "11/3", "reaction_energy_eV": {"rev-vdW-DF2": -0.32, "r²SCAN+rVV10": -0.39, "optB88-vdW": -0.29, "RPBE": -0.32}}]}, {"dose": "H2", "sum": "11/2 H2(g) + 11 Cl* → 11 HCl(g)", "steps": [{"step": "H2(g) → H2*", "times": "11/2", "rev-vdW-DF2": [-0.05, 0.0, 5.8, 5.7, 5.7], "r²SCAN+rVV10": [-0.05, 0.0, 5.8, 5.7, 5.7], "optB88-vdW": [-0.06, 0.0, 5.8, 5.7, 5.7], "RPBE": [0.01, 0.01, 5.8, 5.7, 5.7]}, {"step": "H2* → 2 H*", "times": "11/2", "note": "Its top is the highest of several saddles.", "rev-vdW-DF2": [-0.25, 0.45, 5.3, 6.2, 6.7], "r²SCAN+rVV10": [-0.32, 0.46, 5.3, 6.2, 6.7], "optB88-vdW": [-0.21, 0.47, 5.2, 6.0, 6.6], "RPBE": [0.02, 0.55, 4.3, 5.3, 6.0], "bonds_at_the_saddle": "H–H 0.78 Å", "log10_prefactor": 10.2}, {"step": "Cl* + H* → HCl*", "times": "11", "rev-vdW-DF2": [1.32, 1.48, -1.5, 1.1, 3.0], "r²SCAN+rVV10": [1.41, 1.61, -2.8, 0.0, 2.1], "optB88-vdW": [1.36, 1.55, -2.2, 0.6, 2.5], "RPBE": [1.08, 1.4, -0.7, 1.8, 3.6], "bonds_at_the_saddle": "Cl–H 1.51 Å", "log10_prefactor": 14.2}, {"step": "HCl* → HCl(g)", "times": "11", "rev-vdW-DF2": [0.25, 0.25, 11.3, 11.6, 11.8], "r²SCAN+rVV10": [0.24, 0.24, 11.4, 11.7, 11.9], "optB88-vdW": [0.27, 0.27, 11.1, 11.4, 11.7], "RPBE": [0.03, 0.03, 13.0, 13.1, 13.1], "log10_prefactor": 13.8}]}]}, "competing_reactions": {"fastest_steps_of_each_reactant_and_ligand": {"Ti(N(CH3)2)2Cl2*": [{"step": "Ti(N(CH3)2)2Cl2* → Ti(N(CH3)2)2Cl* + Cl*", "rev-vdW-DF2": [0.16, 0.53, 7.7, 8.7, 9.4], "r²SCAN+rVV10": [0.16, 0.5, 8.1, 9.0, 9.6], "optB88-vdW": [0.15, 0.52, 7.8, 8.8, 9.4], "RPBE": [-0.15, 0.4, 9.1, 9.8, 10.4], "bonds_at_the_saddle": "Ti–Cl 3.40 Å", "log10_prefactor": 13.3}, {"step": "Ti(N(CH3)2)2Cl2* + AlCl2* → Ti(N(CH3)2)2Cl* + AlCl3*", "rev-vdW-DF2": [-0.05, 0.46, 7.6, 8.5, 9.1], "r²SCAN+rVV10": [-0.08, 0.41, 8.1, 8.9, 9.4], "optB88-vdW": [-0.07, 0.44, 7.9, 8.7, 9.3], "RPBE": [-0.29, 0.52, 7.0, 8.0, 8.7], "bonds_at_the_saddle": "Ti–Cl 3.46 Å, Cl–Al 2.37 Å", "log10_prefactor": 12.5}, {"step": "Ti(N(CH3)2)2Cl2* → Ti(N(CH3)2)Cl2* + N(CH3)2*", "values": "as above"}, {"step": "Ti(N(CH3)2)2Cl2* → Ti(N(CH3)2)2Cl2(g)", "rev-vdW-DF2": [2.17, 2.17, -0.5, 3.3, 6.0], "r²SCAN+rVV10": [2.3, 2.3, -1.9, 2.2, 5.0], "optB88-vdW": [2.23, 2.23, -1.2, 2.8, 5.5], "RPBE": [0.17, 0.17, 13.0, 13.1, 13.1], "log10_prefactor": 22.4}], "AlCl3*": [{"step": "AlCl3* → AlCl2* + Cl*", "values": "as above"}, {"step": "Ti(N(CH3)2)2Cl2* + AlCl3* → Ti(N(CH3)2)2Cl* + AlCl4*", "note": "In DFT further bonds parted beyond its top.", "rev-vdW-DF2": [0.48, 0.7, 6.0, 7.3, 8.1], "r²SCAN+rVV10": [0.52, 0.74, 5.5, 6.9, 7.8], "optB88-vdW": [0.49, 0.72, 5.8, 7.1, 8.0], "RPBE": [0.34, 0.8, 4.9, 6.4, 7.4], "bonds_at_the_saddle": "Ti–Cl 3.02 Å, Cl–Al 2.70 Å", "log10_prefactor": 13.4}, {"step": "AlCl3* → AlCl3(g)", "values": "as above"}], "H2*": [{"step": "H2* → H2(g)", "values": "as above"}, {"step": "H2* → 2 H*", "values": "as above"}, {"step": "H2* + Cl* → HCl* + H*", "note": "Its top is the highest of several saddles.", "rev-vdW-DF2": [1.07, 1.28, -3.1, -0.9, 0.6], "r²SCAN+rVV10": [1.09, 1.31, -3.4, -1.2, 0.4], "optB88-vdW": [1.15, 1.38, -4.1, -1.8, -0.1], "RPBE": [1.1, 1.41, -4.5, -2.1, -0.4], "bonds_at_the_saddle": "H–H 1.30 Å, H–Cl 1.42 Å", "log10_prefactor": 10.3}], "N(CH3)2*": [{"step": "N(CH3)2* → CH3NCH2* + H*", "values": "as above"}]}, "the_precursor_alone": {"about": "One dose and purge of the precursor on the clean face at 400 °C, in rev-vdW-DF2's simulation.", "gases_given_off_less_taken_up_per_nm2": {"H2(g)": 18, "CH3NCH2(g)": 12, "Ti(N(CH3)2)2Cl2(g)": -8.0, "TiCl4(g)": 3.9, "AlCl(g)": 0.12, "AlCl3(g)": 0.096, "TiCl3(g)": 0.038}, "left_on_each_nm2": {"C*": 7.1, "N*": 3.9, "C2*": 0.34}, "one_of_its_routes": "1/4 Al3Ti(s) + Ti(N(CH3)2)2Cl2(g) → 3/4 TiAl(s) + 1/2 TiCl4(g) + 2 CH3NCH2(g) + H2(g)", "steps": [{"step": "Ti(N(CH3)2)2Cl2(g) → Ti(N(CH3)2)2Cl2*", "values": "as above"}, {"step": "Ti(N(CH3)2)2Cl2* → Ti(N(CH3)2)2Cl* + Cl*", "times": "1/2", "values": "as above"}, {"step": "Ti(N(CH3)2)2Cl2* → Ti(N(CH3)2)Cl2* + N(CH3)2*", "times": "1/2", "values": "as above"}, {"step": "Ti(N(CH3)2)2Cl* → Ti(N(CH3)2)Cl* + N(CH3)2*", "times": "1/2", "rev-vdW-DF2": [0.09, 0.87, 3.9, 5.5, 6.6], "r²SCAN+rVV10": [-0.03, 0.84, 4.2, 5.7, 6.8], "optB88-vdW": [0.12, 0.84, 4.2, 5.7, 6.8], "RPBE": [-0.05, 0.74, 5.3, 6.6, 7.6], "bonds_at_the_saddle": "Ti–N 3.06 Å", "log10_prefactor": 13.1}, {"step": "Ti(N(CH3)2)Cl2* → TiCl2* + N(CH3)2*", "times": "1/2", "values": "as above"}, {"step": "Ti(N(CH3)2)Cl* → TiCl* + N(CH3)2*", "times": "1/2", "rev-vdW-DF2": [0.43, 0.94, 2.5, 4.3, 5.4], "r²SCAN+rVV10": [0.37, 0.95, 2.5, 4.2, 5.4], "optB88-vdW": [0.43, 0.96, 2.3, 4.1, 5.3], "RPBE": [0.24, 1.03, 1.6, 3.5, 4.8], "bonds_at_the_saddle": "Ti–N 2.65 Å", "log10_prefactor": 12.5}, {"step": "N(CH3)2* → CH3NCH2* + H*", "times": "2", "values": "as above"}, {"step": "CH3NCH2* → CH3NCH2(g)", "times": "2", "values": "as above"}, {"step": "TiCl* → Ti* + Cl*", "times": "1/2", "values": "as above"}, {"step": "TiCl2* + Cl* → TiCl3*", "times": "1/2", "rev-vdW-DF2": [-0.28, 0.08, 11.4, 11.6, 11.7], "r²SCAN+rVV10": [-0.3, 0.08, 11.5, 11.6, 11.7], "optB88-vdW": [-0.28, 0.07, 11.5, 11.7, 11.8], "RPBE": [-0.18, 0.13, 11.0, 11.2, 11.4], "bonds_at_the_saddle": "Ti–Cl 3.31 Å", "log10_prefactor": 12.3}, {"step": "TiCl3* + Cl* → TiCl4*", "times": "1/2", "rev-vdW-DF2": [-0.41, 0.15, 10.8, 11.0, 11.2], "r²SCAN+rVV10": [-0.31, 0.2, 10.3, 10.7, 10.9], "optB88-vdW": [-0.4, 0.14, 11.0, 11.2, 11.4], "RPBE": [-0.24, 0.17, 10.6, 10.9, 11.1], "bonds_at_the_saddle": "Ti–Cl 4.12 Å", "log10_prefactor": 12.4}, {"step": "TiCl4* → TiCl4(g)", "times": "1/2", "rev-vdW-DF2": [2.34, 2.34, -6.8, -2.7, 0.2], "r²SCAN+rVV10": [2.47, 2.47, -8.2, -3.8, -0.7], "optB88-vdW": [2.37, 2.37, -7.2, -3.0, 0.0], "RPBE": [1.07, 1.07, 6.7, 8.5, 9.7], "log10_prefactor": 17.9}, {"step": "2 H* → H2*", "values": "as above"}, {"step": "H2* → H2(g)", "values": "as above"}, {"step": "Ti* → Ti(s)", "times": "1/2", "values": "as above"}, {"step": "1/2 Al3Ti(s) → 1/2 TiAl(s) + Al*", "times": "1/2", "reaction_energy_eV": {"rev-vdW-DF2": 0.42, "r²SCAN+rVV10": 0.49, "optB88-vdW": 0.39, "RPBE": 0.41}}, {"step": "Ti(s) + Al* → TiAl(s)", "times": "1/2", "reaction_energy_eV": {"rev-vdW-DF2": -0.86, "r²SCAN+rVV10": -0.98, "optB88-vdW": -0.83, "RPBE": -0.83}}]}, "by_thermodynamics": {"about": "Each reactant's most favourable overall reaction by itself or with the film, whatever its rate, among the calculated solids and this network's gases, by rev-vdW-DF2's free energy at 300 °C.", "Ti(N(CH3)2)2Cl2": {"reaction": "3 Al3Ti(s) + Ti(N(CH3)2)2Cl2(g) → 2 AlN(s) + 4 TiC(s) + 19/3 Al(s) + 1/3 [AlCl3]2(g) + 6 H2(g)", "electronic energy, and free energy at 200, 300 and 400 °C with each gas at 1 bar, in eV": {"rev-vdW-DF2": [-5.68, -9.65, -10.19, -10.75], "r²SCAN+rVV10": [-5.84, -9.81, -10.36, -10.91], "optB88-vdW": [-6.25, -10.23, -10.77, -11.33], "RPBE": [-3.08, -7.06, -7.6, -8.15]}, "agreement": "The functionals agree on the sign at 300 °C, where they differ by up to 3.17 eV, or 33% of its mean size."}, "AlCl3": {"reaction": "AlCl3(g) → 1/2 [AlCl3]2(g)", "electronic energy, and free energy at 200, 300 and 400 °C with each gas at 1 bar, in eV": {"rev-vdW-DF2": [-0.63, -0.22, -0.14, -0.06], "r²SCAN+rVV10": [-0.72, -0.3, -0.23, -0.15], "optB88-vdW": [-0.65, -0.24, -0.16, -0.08], "RPBE": [-0.46, -0.05, 0.03, 0.11]}, "agreement": "The functionals disagree on the sign at 300 °C, where they differ by up to 0.26 eV, or 186% of its mean size."}, "H2": "none"}, "decomposition_in_the_gas": {"method": "Single points in Gaussian bases in our DFT code, on PBE0-D3(BJ) structures, for the single steps that a search with the learned potential OrbMol-v2 found likeliest. Saddles have transition-state theory's rates, and bonds that break without one a ceiling, from rejoining at every collision. The rates are for 10 Pa of the vapour in 100 Pa of N2, and are forward ones alone, so less is lost where the products rejoin. Surfaces, chains and routes of several steps aren't counted, and can be far faster. Against 5 measured rates of silanes' and aluminium alkyls' eliminations at high pressure, the rates were off by a mean factor of 18.1 in ωB97M-V, 19.8 in PBE0-D3(BJ) and 86.0 in r²SCAN-D4. As free-energy barriers, in ωB97M-V, 8 differences between them of over 0.2 eV (0.68 on average) were 29% off, and 100% had the right sign. So ωB97M-V missed our pass mark (tenfold, with differences under 50% off and 85% right in sign). No transition metal's rate was checked, nor the slowing at low pressure. These rates aren't in the simulation.", "Ti(N(CH3)2)2Cl2": {"fastest_at_400_°C": "Ti(N(CH3)2)2Cl2 → Ti(CH3NCH2)Cl2 + HN(CH3)2", "log10 of the calculated channels' forward rate per second at 200, 300 and 400 °C": {"ωB97M-V": [-5.5, -2.4, -0.1], "PBE0-D3(BJ)": [-4.7, -1.2, 0.9], "r²SCAN-D4": [-6.1, -1.7, 0.5], "ωB97M(2)": [-5.4, -2.3, -0.1], "CCSD(T)": [-5.7, -2.2, 0.0]}}, "AlCl3": {"fastest_at_400_°C": "AlCl3 → AlCl2 + Cl", "log10 of a ceiling on the calculated channels' forward rate per second at 200, 300 and 400 °C": {"ωB97M-V": [-40.4, -30.4, -24.0], "PBE0-D3(BJ)": [-38.6, -28.8, -22.6], "r²SCAN-D4": [-38.8, -29.1, -22.9], "ωB97M(2)": [-39.3, -29.6, -23.4], "CCSD(T)": [-39.3, -29.6, -23.4]}, "notes_on_the_results": {"doubts": ["The splitting of Al2Cl6 isn't counted as decomposition. In ωB97M-V, 0.134% of the formula units in 10 Pa are single AlCl3 at 100 °C, and 99.8% at 400 °C. The total lacks their reactions with each other, and the oligomers' own channels."]}}, "H2": {"fastest_at_400_°C": "H2 → 2 H", "log10 of a ceiling on the calculated channels' forward rate per second at 200, 300 and 400 °C": {"ωB97M-V": [-39.8, -31.6, -25.8], "PBE0-D3(BJ)": [-38.0, -30.1, -24.5], "r²SCAN-D4": [-39.4, -31.3, -25.6], "ωB97M(2)": [-39.8, -31.6, -25.8], "CCSD(T)": [-40.2, -31.9, -26.1]}}}}, "simulated_growth": {"about": "Simulated every 25 °C. Growth is the metal's atoms a nm² in the last cycle, and counts from 0.15. It's unlimited, as in chemical vapour deposition, if it's over 30 or if a dose of the precursor by itself still deposits over a quarter as much after 200 to 1,900 s of it, on the shared steps, which lack any traps or routes that this cycle's add. That deposit may then still be changing, by tenfold or more. What one reactant deposits otherwise is named at about that share, and etching is a net loss of the metal. Such rates assume an endless supply of gas. Self-limited growth needn't be saturated, since the cycle may clear the residues that stop a reactant by itself. A window is where growth is self-limited, the metal's share of the deposit is within 9 at.% of the film's, the precursor doesn't go on depositing with its residues, and no foreign solid is named. One is named only if it's favoured at the end of every dose (in unlimited growth, of the precursor's), among the elements and the incomplete set of compounds, nearly all binary, that were calculated. The face also has to hold over one atom a nm² of each of its foreign elements, even if only in whole ligands, so a solid may be favoured within a window too. Of several, the one that gains most for each of its atoms is named, though another may be more stable. Where the cycles swing, and no solid passes that test in all of them, one that passes it in over half of them is named. All four functionals put every checked deposition from a halide, a carbonyl or RuO4 too far uphill, by about half of its enthalpy's mean size, so a lack of growth, or etching, may be false even where they agree.", "doubt": "Any metal from the precursor by itself grows at this compound face's rates, though it would soon cover the face, so such growth may be false. The precursor's carbon has no sink in the model's main runs, so any that stays shuts the face, and limits the growth by assumption. A lack of deposition by the precursor alone, or a window's upper end, is therefore no sign that it's stable. In the other limit, if its carbon can also become graphite with no barrier, which may be too easy, the precursor alone first goes on depositing at 300 °C in rev-vdW-DF2. Only bare C atoms and chains become graphite, so any other fragments can jam the face, and delay that by over 100 K. At 225 °C in optB88-vdW the cycles don't settle, but swing, and their mean is given. Such swings need the model's uniform layer, and may not be real. In rev-vdW-DF2 at 350 to 400 °C a dose converts or removes nearly all of the main solid in the one layer within reach, so with a deeper reach it might go on. Near or below the simulated amounts of C* and N*, DFT's layers rebuild the face or react, so their saturation is unsure, and a real face may go on reacting.", "rev-vdW-DF2": {"outcomes": {"50 to 125 °C": "no growth of Al3Ti", "150 to 275 °C": "no growth of Al3Ti, with solid TiC favoured", "300 °C": "etching, with solid TiC favoured", "325 °C": "etching, with solid TiC favoured; the precursor by itself deposits more if its residues can form TiC", "350 °C": "etching, with solid TiC favoured; a dose converts or removes nearly all of the main solid within reach, so the amounts may depend on that assumed depth; the precursor by itself deposits more if its residues can form TiC", "375 to 650 °C": "etching; a dose converts or removes nearly all of the main solid within reach, so the amounts may depend on that assumed depth; the precursor by itself deposits more if its residues can form TiC"}, "°C": [100, 150, 200, 250, 300, 350, 400], "Ti in a cycle": [0, -0.027, 0, -0.04, -0.34, -3.2, -3.8], "Al in a cycle": [0, -0.081, 0, -0.12, -1.0, -9.7, -11], "Ti from the precursor alone, with no sink for its carbon": [0, 0, 0.028, 0, 0.0072, 0.021, 0.048], "the same if its residues can form solids": [0, 0.0051, 0.0083, 0.02, 0.065, 13, 57], "Ti from the precursor alone, if its residues can form solids, and its carbon graphite, with no barrier": [0, 0.007, 0, 0, 0.56, 47, 240], "still_changing_in_the_last_cycle": "200 to 225 °C", "where_the_film_loses_almost_only_Al,_which_can't_last": "125 °C", "C left in broken ligands by its first dose": [4.3, 3.7, 4.5, 6.2, 7.8, 7.8, 7.8], "at_275_°C_where_the_cycles_give_no_growth": {"left_on_each_nm2": {"N*": 7.1, "C*": 4.8, "AlCl2*": 0.9, "AlCl3*": 0.23}}}, "r²SCAN+rVV10": {"outcomes": {"50 to 150 °C": "no growth of Al3Ti", "175 to 250 °C": "no growth of Al3Ti, with solid TiC favoured", "275 to 325 °C": "no growth of Al3Ti, with solid TiN favoured", "350 to 375 °C": "no growth of Al3Ti, with solid TiN favoured; the precursor by itself deposits more if its residues can form TiC", "400 °C": "no growth of Al3Ti, with solid AlN favoured; the precursor by itself deposits more if its residues can form TiC", "425 °C": "etching, with solid AlN favoured; the precursor by itself deposits more if its residues can form TiC", "450 °C": "etching, with solid TiN favoured; the precursor by itself deposits more if its residues can form TiC", "475 °C": "etching, with solid AlN favoured; the precursor by itself deposits more if its residues can form TiC", "500 to 550 °C": "etching, with solid AlN favoured; a dose converts or removes nearly all of the main solid within reach, so the amounts may depend on that assumed depth; the precursor by itself deposits more if its residues can form TiC", "575 to 650 °C": "etching; a dose converts or removes nearly all of the main solid within reach, so the amounts may depend on that assumed depth; the precursor by itself deposits more if its residues can form TiC"}, "°C": [100, 150, 200, 250, 300, 350, 400], "Ti in a cycle": [0, 0, 0, 0, 0, -0.0055, -0.12], "Al in a cycle": [0, 0, 0.0086, 0, 0.0062, -0.018, -0.35], "Ti from the precursor alone, with no sink for its carbon": [0, 0, 0.029, 0.0086, 0.025, 0, 0.013], "the same if its residues can form solids": [0, 0, 0.017, 0.022, 0.028, 0.66, 44], "Ti from the precursor alone, if its residues can form solids, and its carbon graphite, with no barrier": [0, 0, 0.021, 0.016, 0, 10, 140], "still_changing_in_the_last_cycle": "350 and 450 to 475 °C", "earlier_cycles_that_did_grow_where_the_last_doesn't,_if_ten_or_more": {"400 °C": 19}, "C left in broken ligands by its first dose": [4.3, 4.3, 4.1, 5.3, 6.2, 7.7, 7.5], "at_400_°C_where_the_cycles_give_no_growth": {"left_on_each_nm2": {"N*": 13, "Al*": 0.28, "AlCl*": 0.13, "C*": 0.084}}}, "optB88-vdW": {"outcomes": {"50 to 125 °C": "no growth of Al3Ti", "150 to 250 °C": "no growth of Al3Ti, with solid TiC favoured", "275 to 300 °C": "etching, with solid TiC favoured", "325 °C": "etching, with solid TiC favoured; a dose converts or removes nearly all of the main solid within reach, so the amounts may depend on that assumed depth; the precursor by itself deposits more if its residues can form TiC", "350 to 375 °C": "etching, with solid C favoured; a dose converts or removes nearly all of the main solid within reach, so the amounts may depend on that assumed depth; the precursor by itself deposits more if its residues can form TiC", "400 to 650 °C": "etching; a dose converts or removes nearly all of the main solid within reach, so the amounts may depend on that assumed depth; the precursor by itself deposits more if its residues can form TiC"}, "°C": [100, 150, 200, 250, 300, 350, 400], "Ti in a cycle": [0, 0, -0.007, -0.14, -0.91, -3.8, -3.8], "Al in a cycle": [0, 0, -0.021, -0.43, -2.7, -11, -11], "Ti from the precursor alone, with no sink for its carbon": [0, 0, 0.028, 0.0078, 0, 0.011, 0.023], "the same if its residues can form solids": [0, 0, 0.024, 0.0082, 0.029, 7.6, 47], "Ti from the precursor alone, if its residues can form solids, and its carbon graphite, with no barrier": [0, 0, 0, 0, 0.28, 25, 150], "where_the_film_loses_almost_only_Al,_which_can't_last": "175 °C", "where_the_layer_swings_from_cycle_to_cycle_so_that_the_last_ones'_mean_is_given": "225 °C", "C left in broken ligands by its first dose": [4.3, 4.2, 4.1, 6.2, 7.5, 8.1, 8.2], "at_250_°C_where_the_cycles_give_no_growth": {"left_on_each_nm2": {"C*": 7.8, "N*": 4.3, "AlCl2*": 1.1, "AlCl3*": 0.59}}}, "RPBE": {"outcomes": {"50 to 200 °C": "no growth of Al3Ti", "225 to 250 °C": "etching", "275 to 650 °C": "etching; a dose converts or removes nearly all of the main solid within reach, so the amounts may depend on that assumed depth"}, "°C": [100, 150, 200, 250, 300, 350, 400], "Ti in a cycle": [0, 0, -0.035, -0.88, -3.8, -3.8, -3.8], "Al in a cycle": [0, 0, -0.1, -2.6, -11, -11, -11], "Ti from the precursor alone, with no sink for its carbon": [0, 0, 0, 0, 0, 0, 0], "Ti from the precursor alone, if its residues can form solids, and its carbon graphite, with no barrier": [0, 0, 0, 0, 0, 0, 0], "C left in broken ligands by its first dose": [0, 0, 0, 0, 0, 0, 0], "at_200_°C_where_the_cycles_give_no_growth": {"left_on_each_nm2": {"Al*": 0.48}}}, "rev-vdW-DF2, if every adsorbate crowds every other": {"50 to 150 °C": "no growth of Al3Ti", "175 to 275 °C": "no growth of Al3Ti, with solid TiC favoured", "300 °C": "etching, with solid TiC favoured", "325 °C": "etching, with solid TiC favoured; the precursor by itself deposits more if its residues can form TiC", "350 °C": "etching, with solid TiC favoured; a dose converts or removes nearly all of the main solid within reach, so the amounts may depend on that assumed depth; the precursor by itself deposits more if its residues can form TiC", "375 to 650 °C": "etching; a dose converts or removes nearly all of the main solid within reach, so the amounts may depend on that assumed depth; the precursor by itself deposits more if its residues can form TiC"}, "rev-vdW-DF2, if a metal atom can join or leave the film with one halogen, as at a kink": {"50 to 125 °C": "no growth of Al3Ti", "150 to 175 °C": "no growth of Al3Ti, with solid TiC favoured", "200 to 225 °C": "no growth of Al3Ti, with solid TiC favoured; the precursor by itself deposits more if its residues can form TiC", "250 to 275 °C": "etching, with solid TiC favoured; the precursor by itself deposits more if its residues can form TiC", "300 °C": "etching, with solid TiC favoured; a dose converts or removes nearly all of the main solid within reach, so the amounts may depend on that assumed depth; the precursor by itself deposits more if its residues can form TiC", "325 °C": "etching, with solid C favoured; a dose converts or removes nearly all of the main solid within reach, so the amounts may depend on that assumed depth; the precursor by itself deposits more if its residues can form TiC", "350 to 375 °C": "etching, with solid AlN favoured; a dose converts or removes nearly all of the main solid within reach, so the amounts may depend on that assumed depth; the precursor by itself deposits more if its residues can form TiC", "400 to 650 °C": "etching; a dose converts or removes nearly all of the main solid within reach, so the amounts may depend on that assumed depth; the precursor by itself deposits more if its residues can form TiC"}}, "one_simulated_cycle": {"about": "Cycle 100 of rev-vdW-DF2's simulation at 400 °C, on each nm². Only the largest amounts are given.", "doses": [{"dose": "Ti(N(CH3)2)2Cl2", "gases_given_off_less_taken_up": {"AlCl(g)": 0.086, "CH3NCH2(g)": 0.083, "H2(g)": 0.046, "Ti(N(CH3)2)2Cl2(g)": -0.042}, "left_after_its_purge": {"N*": 13, "Al*": 0.27}, "change_in_solids": {"TiAl2(s)": 0.48, "Al3Ti(s)": -0.44}}, {"dose": "AlCl3", "gases_given_off_less_taken_up": {"AlCl(g)": 24, "AlCl3(g)": -13, "TiCl4(g)": 3.7, "[AlCl3]2(g)": -0.18, "TiCl3(g)": 0.12}, "left_after_its_purge": {"N*": 13, "Cl*": 0.059}, "change_in_solids": {"Al3Ti(s)": -3.3, "TiAl2(s)": -0.48}}, {"dose": "H2", "gases_given_off_less_taken_up": {"HCl(g)": 0.058, "H2(g)": -0.031}, "left_after_its_purge": {"N*": 13}, "change_in_solids": {}}]}, "simulated_window_up_to_400_°C": {"rev-vdW-DF2": "none", "r²SCAN+rVV10": "none", "optB88-vdW": "none", "RPBE": "none", "agreement": "No functional has one.", "rev-vdW-DF2, if every adsorbate crowds every other": "none", "rev-vdW-DF2, if a metal atom can join or leave the film with one halogen, as at a kink": "none"}}